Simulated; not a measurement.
{"formula": "ZnMnTeO6", "space_group": "P-31c", "property": "relaxed structure and formation energy", "method": {"name": "r²SCAN+U (U = 1.7 eV on Mn)", "program": "dft", "known_error": "On oxides and halides with a U in our tests, it missed measured formation enthalpies by 0.03 eV per atom and volumes by 1% on average. Its competing phases and elements may have used any of our builds. Put on one zero, their energies agreed within 0.13 meV per atom in nine of ten, but about one magnetic run in fifty ended in another state."}, "notes": ["A learned potential took the relaxation's first steps, and DFT finished it. No distortion of lower symmetry was looked for, except any that an order of spins or orbitals brings, so the crystal may be unstable against one.", "The values with spin–orbit coupling rest on a further run, with no atom moved and the spins started along c. All the others leave it out.", "The hull is built from a list of measured and predicted phases of these elements, in the same method. Most of those were relaxed by a learned potential and then loosely by DFT, which in a few left the potential's cell as it was.", "The energies of the metals with a U, and of O₂, F₂ and Cl₂, each have a shift that is fitted to measured formation enthalpies.", "The formation energy is relative to hcp Zn, Mn's fitted energy, trigonal Te and O₂'s fitted energy.", "Our list of phases has no other structure of this formula, so none was compared.", "Its gap is called direct or indirect in the zone of the magnetic cell, which is twice as large as the crystal's primitive cell and folds its bands.", "In our tests on oxides, the gap in r²SCAN with a U missed measured ones by 0.5 eV on average, and was about as often too wide as too narrow.", "r²SCAN+U can choose the wrong magnetic order, or give one to a crystal that really has none."], "values": {"formation_energy_eV_per_atom": -1.527, "energy_above_hull_meV_per_atom": 0, "band_gap_eV": 2.53, "gap_is_direct": false, "least_direct_gap_eV": 2.55, "density_g_per_cm3": 5.92, "volume_Å3_per_atom": 10.72, "magnetic_order": "antiferromagnetic", "kind_of_order_is_decided_in_this_method": true, "net_moment_μB_per_formula_unit": 0.0, "formation_energy_with_spin_orbit_eV_per_atom": -1.519, "band_gap_with_spin_orbit_eV": 2.53, "dimensions_of_bonding": 3, "is_polar": false, "nearest_neighbours_Å": {"Mn–O": 1.9, "Te–O": 1.93, "Zn–O": 2.15}, "neighbours": {"Zn": "6 O at 2.15 Å [ZnO₆ octahedron]", "Mn": "6 O at 1.90 Å [MnO₆ octahedron, angles 83 to 93°]", "Te": "6 O at 1.93 Å [TeO₆ octahedron, angles 82 to 94°]", "O": "1 Mn at 1.90 Å, 1 Te at 1.93 Å and 1 Zn at 2.15 Å"}, "shortest_distances_of_other_pairs_Å": {"Zn–Mn": 3.65}, "lowest_mixture_of_other_formulas": [{"formula": "ZnTeO4", "space_group": "Pbcn", "share_of_atoms": 0.667, "formation_energy_eV_per_atom": -1.354, "structure_is_by_analogy": true}, {"formula": "MnO2", "space_group": "P4_2/mnm", "share_of_atoms": 0.333, "formation_energy_eV_per_atom": -1.836, "structure_is_from": "the Materials Project"}], "energy_above_that_mixture_meV_per_atom": -12}, "structure": {"cell": {"a": 4.981, "c": 8.979}, "sites": [["Zn", "2b", 0, 0, 0], ["Mn", "2c", "1/3", "2/3", 0.25], ["Te", "2d", "2/3", "1/3", 0.25], ["O", "12i", 0.0042, 0.3584, 0.1342]], "relaxed_in": "r²SCAN+U (U = 1.7 eV on Mn)", "before_relaxation": {"source": "a calculated one from the Alexandria database", "space_group": "P-31c", "cell": {"a": 5.06, "c": 9.145}, "sites": [["Zn", "2b", 0, 0, 0], ["Mn", "2c", "1/3", "2/3", 0.25], ["Te", "2d", "2/3", "1/3", 0.25], ["O", "12i", 0.0033, 0.3589, 0.1342]]}}, "notes_on_the_results": {"notes": ["Through its 6 O, Zn shares corners with 6 Mn and 6 Te. Through its 6 O, Mn shares edges with 3 Te, and corners with 6 Zn. Through its 6 O, Te shares edges with 3 Mn, and corners with 6 Zn.", "The relaxed crystal is itself among the listed phases, one from Alexandria.", "Occupations of the d shells' natural orbitals, out of 1 for each spin, with U = 1.7 eV on Mn: Mn, majority 0.99 × 3, 0.48 × 2 and minority 0.33 × 2, 0.13 × 2, 0.12."]}, "run_times": {"relaxation_and_ground_state": ["The learned potential PET-OMat, first guess at the structure, which DFT may not use (18 atoms): 8 s on 4 vCPUs (AMD EPYC).", "r²SCAN+U single point, 7 runs (18 atoms): from 7 s (75 k-points, light settings) to 18 s (75 k-points, spin-polarised) on 4 vCPUs, summing to 88 s.", "r²SCAN+U single point, 6 runs (spin-polarised): from 7 s (36 atoms, 50 k-points, light settings) to 32 s (36 atoms, 160 k-points) on 16 vCPUs (AMD EPYC), summing to 85 s.", "r²SCAN+U relaxation (18 atoms, 75 k-points, spin-polarised, 6 steps): 9 s on 16 vCPUs (AMD EPYC).", "r²SCAN+U single point with band energies, 4 runs (36 atoms, spin-polarised): from 19 s (16 k-points, bands at 14 k-points) to 44 s (160 k-points, bands at 36 k-points) on 16 vCPUs (AMD EPYC), summing to 2.4 min.", "r²SCAN+U+SOC single point with band energies (36 atoms, 16 k-points, bands at 14 k-points): 4.4 min on 16 vCPUs (AMD EPYC).", "Together these used 2.3 vCPU-hours."]}}